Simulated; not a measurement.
{"formula": "Mg2Sn2As3P", "space_group": "C2", "property": "electronic permittivity and Born charges", "method": {"name": "HSE06 perturbation theory, with the ions held, on the structure from r²SCAN+rVV10", "program": "dft", "known_error": "In our tests of HSE06 on 19 crystals without moments, the electronic permittivity was typically 2% from the measured one, and at worst 35% too low."}, "notes": ["Those differ slightly, which adds to the error of any difference between the runs, and can by itself fail a check.", "The indices and the reflectance, at normal incidence, hold well below the gap and above the vibrations, and the polarisability is by Clausius and Mossotti's relation. A single permittivity is a mean over directions, and the single index and the reflectance follow from the mean electronic permittivity. The principal indices are listed lowest first, and the birefringence is their spread.", "Tensors have x along a and y in the plane of a and b, and a Born tensor is that of the atom at its site's listed position, with a row for each direction of the field. An element's sites are numbered in the structure's order.", "The structure's stability wasn't tested in HSE06.", "The values leave out spin–orbit coupling.", "The remaining notes are on the crystal's structure and ground state.", "The gap in r²SCAN+rVV10 is typically 20 to 30% too narrow, by our tests."], "caution": "Some of these results are doubtful; see the notes after them.", "structure": {"cell": {"a": 13.186, "b": 6.044, "c": 6.004, "beta": 116.86}, "sites": [["Mg", "4c", 0.121, 0, 0.8629], ["Sn", "4c", 0.1242, 0.5105, 0.3777], ["As", "2a", 0, 0.2578, 0], ["As", "4c", 0.2502, 0.2579, 0.7533], ["P", "2b", 0, 0.7493, 0.5]], "relaxed_in": "r²SCAN+rVV10", "starting_structure": "a calculated one from the Open Quantum Materials Database"}, "values": {"electronic_permittivity": 8.85, "refractive_index": 2.98, "principal_refractive_indices": [2.938, 2.942, 3.045], "birefringence": 0.107, "reflectance_below_the_gap": 0.247, "electronic_polarisability_Å3_per_formula_unit": 36.9, "electronic_permittivity_tensor": [[9.16, 0, 0.23], [0, 8.63, 0], [0.23, 0, 8.76]], "born_charges_e": [{"site": "Mg", "mean": 1.88, "tensor": [[1.7, 0.16, -0.16], [-0.18, 2.03, 0.33], [-0.17, -0.34, 1.91]]}, {"site": "Sn", "mean": 2.48, "tensor": [[2.62, -0.3, 0.18], [0.26, 2.37, -0.56], [0.12, 0.59, 2.45]]}, {"site": "As1", "mean": -2.07, "tensor": [[-2.13, 0, 0.2], [0, -2.03, 0], [0.11, 0, -2.06]]}, {"site": "As2", "mean": -2.08, "tensor": [[-1.99, -0.17, -0.1], [-0.03, -2.18, 0], [-0.07, -0.08, -2.07]]}, {"site": "P", "mean": -2.48, "tensor": [[-2.52, 0, -0.01], [0, -2.4, 0], [0.11, 0, -2.51]]}]}, "ground_state": {"method": "r²SCAN+rVV10", "program": "dft", "energy_above_hull_meV_per_atom": 2, "magnetic_order": "none"}, "notes_on_the_results": {"notes": ["The field's first k-mesh was too coarse, so HSE06's response is from a finer one.", "Where the gap without exact exchange is narrow or closed, as it is here, HSE06's electronic permittivity can be far off."]}, "run_times": {"this_property": ["HSE06 single point (8 atoms, 36 k-points): 22 s on 16 vCPUs (Intel Xeon).", "HSE06 DFPT permittivity and Born charges with their ground state (8 atoms, 36 k-points): 16 min on 16 vCPUs (AMD EPYC).", "r²SCAN DFPT permittivity and Born charges with their ground state (8 atoms, 36 k-points): 53 s on 16 vCPUs (AMD EPYC).", "r²SCAN DFPT permittivity and Born charges with their ground state (8 atoms, 120 k-points, 8×8×8 k-mesh for the density and further k-points of its own for the field's response): 5.4 min on 16 vCPUs (Intel Xeon).", "HSE06 DFPT permittivity and Born charges with their ground state (8 atoms, 147 k-points, further k-points of its own for the field's response): 6.7 min on 32 vCPUs (AMD EPYC).", "Together these used 9.7 vCPU-hours."]}}